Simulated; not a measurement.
{"fragment": "Me-amd", "formula": "C4H9N2", "covered_by": "CH3*, 6 in the cell, or 5.2 a nm²", "abbreviations": {"Me-amd": "N,N'-dimethylacetamidinate, C4H9N2"}, "face": "NiSi₂(111)", "about": "Part of a network of reactions for the thermal atomic layer deposition of NiSi2 on itself. The slab was cut from the crystal at rev-vdW-DF2's lattice (a = 5.437 Å), and is 10.9 Å thick, with its lowest 50% of atoms held and Si outermost. In rev-vdW-DF2 it had the lowest surface energy of 18 endings of 9 low-index faces that aren't polar, each in its smallest cell, at chemical potentials midway between those of the film's equilibria with its two neighbouring solids. In rev-vdW-DF2's tests of this slab with Cl, CO and an adatom, a finer k-mesh than the energies' moved an energy of adsorption by up to 0.02 eV (2.5%), a wider cell (where the site was the same) by 0.009 eV (1.1%), and more held layers by 0.01 eV (1.2%), where the percentages are of those energies' mean size.", "method": "Plane-wave PAW DFT in our DFT code. rev-vdW-DF2 made the structures and vibrations, from starts that learned potentials proposed, and r²SCAN+rVV10, optB88-vdW and RPBE are single points on those structures. optB88-vdW is close kin to rev-vdW-DF2, so their agreement shows little. RPBE has no dispersion, so it binds large fragments too weakly, to the slab and to each other. A star marks what is adsorbed. Energies are electronic, with no zero-point energy unless they say so. PET-MAD ran with D3 dispersion. The slab is Ni36Si72, with its lowest 54 atoms held, in a cell of 1.15 nm² by 27.5 Å, with a dipole correction. Its k-mesh is 2×2 shifted for structures and 3×3 shifted for energies, which are extrapolated from a Gaussian smearing of 0.2 eV. Each energy had a search for lower electronic states. rev-vdW-DF2's also tested for a magnet, and the other methods have spin only where it found one. In a bond or a structure the slab's atoms are marked (s) and the layer's (l), and z is from the slab's highest atom under the layer alone. Atoms count as bonded within 1.22 times the sum of their covalent radii plus 0.1 Å, and hollows of different stacking aren't told apart. Wavenumbers are with the slab held still, so by the reduced mass the stretch of a bond to one of its atoms is too low, by up to about half where that atom is much the lighter. The layer is held still too, so the stretch of a heavy atom's bond to one of its light atoms can be several times too low. The layer's copies are spectators, and whatever the equation names is added to them. Every structure has that same count, which stay whole on the slab but are arranged anew, and its energy is taken against the layer alone, as its own search arranged it, which needn't be the lowest way. What is added can squeeze the spectators into the rest of a small cell, which can cost more than on a wide face at this coverage. Only a metal atom that is added, bare or in a complex, may bond to spectators, and not if one of its ligands is their like. Any other bond to one counts as another species, and so as another step. Whether such a layer would form, or last at a process's temperature, isn't tested here.", "the_layer_alone_in_rev-vdW-DF2": {"copies_by_their_bonds": {"C to 1 Si": 6}}, "known_errors": ["Against 9 binding energies of H, O and small molecules on Ru, Rh and Ir, derived from measurements, the mean absolute error was 0.33 eV (29% of the mean size) in rev-vdW-DF2, 0.49 (43%) in r²SCAN+rVV10, 0.33 (29%) in optB88-vdW and 0.29 (25%) in RPBE. In rev-vdW-DF2, all of them were too strong. RPBE's error is mostly that of NH₃ and two alkanes, which it binds too weakly or not at all. In rev-vdW-DF2, 7 differences between them of over 0.2 eV (0.61 on average) were 25% off, and 100% had the right sign. So rev-vdW-DF2 missed our pass mark (0.2 eV and 25%, with differences under 50% off and 85% right in sign). Trends between faces are barely tested. No measured case had a halogen, a precursor or a large ligand, or was on Mo or a compound.", "That check is of clean faces. Among spectators only two values were checked, water's binding among O on Ru and CO's barrier to burning among O on Rh (with 0.44 of a layer, against the measured 0.5), and the mean absolute error was 0.18 eV (20% of the mean size) in rev-vdW-DF2, 0.33 (37%) in r²SCAN+rVV10, 0.18 (21%) in optB88-vdW and 0.27 (30%) in RPBE. These are too few for a pass.", "A lower arrangement may exist. A fragment that is no step's reactant has seldom had such a start.", "Of 161 random states and tops on covered faces, a search twice as long from another seed found one lower by over 0.1 eV for 29 (18%), by 1.12 eV at most, and only a higher one for 25. It found one for 1 of the 2 that had none.", "In 14 random cases with no spin in the narrower cells, VASP's r²SCAN+rVV10 gave the saddles' heights over their two ends within 0.008 eV of this program's on average (1.0% of their mean size), and 0.04 eV at worst."], "search": "The learned potential PET-MAD relaxed 65 starts, and then 32 changes to the lowest. Some were set aside, as it broke up (1 start). Another learned potential relaxed the lowest again. DFT relaxed 3 of the proposed structures.", "reaction": "4 CH4(g) + 2 NH3(g) → Me-amd* + 6.5 H2(g)", "its_energy_eV": {"covered": {"rev-vdW-DF2": 3.45, "r²SCAN+rVV10": 3.9, "optB88-vdW": 3.25, "RPBE": 5.87, "range": "2.62 eV, 64% of their mean size (0.65 eV without RPBE)", "signs": "agree"}, "clean": {"rev-vdW-DF2": 3.05, "r²SCAN+rVV10": 3.48, "optB88-vdW": 2.89, "RPBE": 4.9}}, "rise_from_the_clean_face_eV": {"rev-vdW-DF2": 0.41, "r²SCAN+rVV10": 0.42, "optB88-vdW": 0.36, "RPBE": 0.97, "range": "0.61 eV, 113% of their mean size (0.06 eV without RPBE)", "signs": "agree"}, "in_rev-vdW-DF2": {"bonded": "N to 1 Si (×2)", "bonded_on_the_clean_face": "N to 1 Si (×2)", "bonds_to_the_slab_Å": {"N5–Si(s)": [1.88], "N11–Si(s)": [1.89]}, "own_bonds_Å": {"C1–N5": 1.48, "N5–C6": 1.35, "C6–C7": 1.51, "C6–N11": 1.35, "N11–C12": 1.48}, "bader_charge_e": -0.87, "bader_charges_e": {"C1": 0.3, "N5": -1.34, "C6": 0.98, "C7": 0.02, "N11": -1.34, "C12": 0.31}, "work_function_eV": {"the_layer_alone": 4.17, "with_it": 3.14}, "to_the_nearest_spectators_Å": ["H14–H(l) 2.20", "H15–H(l) 2.21", "H2–H(l) 2.38"], "structure_Å": "C1 0.00 0.00 2.64; H2 0.26 0.84 1.99; H3 0.92 -0.29 3.17; H4 -0.75 0.34 3.38; N5 -0.53 -1.08 1.79; C6 -1.07 -2.16 2.41; C7 -0.95 -2.22 3.91; H8 -1.83 -1.75 4.39; H9 -0.90 -3.25 4.27; H10 -0.06 -1.69 4.27; N11 -1.73 -3.17 1.81; C12 -2.40 -4.15 2.68; H13 -3.09 -3.66 3.38; H14 -2.97 -4.84 2.03; H15 -1.69 -4.77 3.24; Si(s) -0.25 -0.65 -0.02; Si(s) -1.98 -3.65 0.00; H(l) -5.11 -4.38 2.29; H(l) -0.19 -6.06 2.26; H(l) -1.08 2.78 2.29"}, "run_times": ["a search for a fragment's layers with the learned potential PET-MAD (180 atoms): 7,710 s on 16 vCPUs (AMD EPYC).", "anneals by molecular dynamics, and relaxations with a learned potential, and not DFT (132 atoms): 97 s on one shared H100.", "relaxations with a learned potential, and not DFT, 2 runs (132 to 147 atoms): 1 s each on one shared H100.", "rev-vdW-DF2 relaxation of a slab in our DFT code, 6 runs (132 to 147 atoms): 87 to 323 s each on 16 vCPUs (AMD EPYC, Intel Xeon).", "rev-vdW-DF2 single point on a slab in our DFT code, with a search for lower electronic states, 3 runs (132 to 147 atoms): 97 to 458 s each on 16 vCPUs (AMD EPYC, Intel Xeon).", "a search for a fragment's poses with the learned potential PET-MAD (123 atoms): 999 s on 16 vCPUs (AMD EPYC).", "a search for a fragment's poses among spectators with the learned potential PET-MAD (147 atoms): 923 s on 16 vCPUs (AMD EPYC).", "r²SCAN+rVV10 single point on a slab in our DFT code, with a search for lower electronic states, 2 runs (132 to 147 atoms): 200 to 283 s each on 16 vCPUs (AMD EPYC, Intel Xeon).", "optB88-vdW single point on a slab in our DFT code, with a search for lower electronic states, 2 runs (132 to 147 atoms): 71 to 85 s each on 16 vCPUs (AMD EPYC).", "RPBE single point on a slab in our DFT code, with a search for lower electronic states, 2 runs (132 to 147 atoms): 62 to 65 s each on 16 vCPUs (AMD EPYC).", "rev-vdW-DF2 force constants of an adsorbate by finite differences in our DFT code, 3 runs (147 atoms): 570 to 1,866 s each on 16 vCPUs (AMD EPYC, Intel Xeon)."]}